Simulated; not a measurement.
{"material": "amorphous Ti₇₅Al₂₅", "nominal_atomic_percent": {"Al": 25, "Ti": 75}, "how_its_cells_were_made": "The learned potential PET-MAD-S 1.6 cooled 6 melts of about 99 atoms (starting temperature 1600 to 2100 K) at 18 to 190 K/ps, with its pressure corrected to DFT's, to 45% of their starting temperature, and then to 300 K in a few ps. VASP, in r²SCAN at one k-point, without spin, then relaxed each glass's atoms and volume at 0 K. So fast a quench leaves more disorder than a real glass has, and the composition may really crystallise or unmix.", "remarks": ["Some of these results are doubtful; see the notes after them."], "cells": 3, "density": {"method": "The volume that VASP's r²SCAN gave after the learned potential's quench.", "known_error": "Against 31 measured amorphous metals it was 3% high on average, and its root-mean-square error in a change was 9%.", "g_per_cm3": 4.19}, "resistivity": {"method": "Calculated by the Kubo–Greenwood formula, in r²SCAN without spin, by our plane-wave PAW DFT code, at 500 eV on a shifted 3×3×3 mesh. The formula's delta function is broadened to a half-width of 0.1 eV at 1/e of its height. The cells' conductivities are averaged over the axes and then over the cells. The structure is VASP's relaxed one, with no thermal motion, so the temperature enters only by the Fermi function. Spin–orbit coupling, localisation beyond the cell, and a real sample's impurities, voids and surfaces are left out.", "known_error": "It narrowly missed our bar on 93 measured amorphous metals with under 40% of Mn, Fe and Co. It was about 10% low on average, and the root-mean-square error of the logarithm was 26% (32% among films), against 53% for one constant. By a split made afterwards, the 71 that are based on transition metals give 21% against 28%, with 83% of clearly different pairs in the right order, where our bar is 85%. All ten that measure over 300 µΩ cm came out at 0.4 to 0.7 of that. Only one of the 93 held nitrogen, and none was a boride or phosphide of an early transition metal.", "numerical_tests": "In tests on other cells, a 4×4×4 mesh moved seven resistivities by −2 to +7%. In PBEsol, 200 atoms moved three glasses' by about 1%, and raised a better conductor's by 19%. Our own sum on VASP's matrix elements agreed within 3% in three cells, in r²SCAN and PBEsol.", "cautions": ["Some of these results are doubtful; see the notes after them."], "at_300_k_microohm_cm": 209.0, "its_standard_error_over_the_cells": 5.0, "by_cell_microohm_cm": {"2": 203.0, "4": 204.0, "5": 219.0}, "at_other_broadenings_microohm_cm": {"0.05 eV": 212.0, "0.2 eV": 203.0, "0.4 eV": 187.0}, "notes_on_the_results": {"cautions": ["In cells 4 and 5, Bragg reflections are stronger than in most of our glasses, and such partial order can lower the resistivity.", "In cell 2, the program found no broadening at which the conductivity is level at 300 K.", "The ten checked alloys that were calculated at over 200 µΩ cm came out at 0.5 to 1.4 of their measured values, and mostly too low."]}}, "thermal_conductivity": {"method": "The electrons' part is from the same Kubo–Greenwood sums, in r²SCAN without spin, by our plane-wave PAW DFT code. The vibrations' part is by the harmonic theory of Allen and Feldman, in r²SCAN without spin, by our plane-wave PAW DFT code. That relaxed the atoms of cells 2 and 4 again, and found the force constants by perturbation theory, at 500 eV and Γ with the levels smeared by 0.2 eV. They were interpolated to 4×4×4 wavevectors, and the theory's delta function was given a standard deviation of 0.67 to 0.71 meV. The structure is frozen at every temperature. Anharmonicity and the long free paths of sound waves are left out.", "known_error": "It failed our check on 17 totals from laboratories, with a root-mean-square error of the logarithm of 44%, against 42% for a guess from one resistivity for all. Without one paper's three Fe–Sn films, whose values are indirect, those are 27 and 39%. By a split made afterwards, the seven non-magnetic ones, all bulk glasses of Zr or Pd, give 9 and 15%, but are too few to judge by. The electrons' part has the resistivity's error. In five non-magnetic glasses the vibrations' part was 0.4 to 0.8 of what the measured total leaves after the Wiedemann–Franz law. Only room temperature was compared.", "cautions": ["Some of these results are doubtful; see the notes after them."], "total_at_300_k_w_per_m_k": 4.33, "electrons_part_at_300_k_w_per_m_k": 3.49, "their_lorenz_number_v2_per_k2": 2.43e-08, "vibrations_part_at_300_k_w_per_m_k": 0.84, "total_by_temperature_w_per_m_k": {"100 K": 1.76, "150 K": 2.48, "200 K": 3.12, "250 K": 3.73, "300 K": 4.33, "400 K": 5.55, "500 K": 6.81, "600 K": 8.09}, "notes_on_the_results": {"cautions": ["In cell 2, some interpolated modes away from Γ are imaginary, and are left out."]}}, "thermopower": {"method": "The same Kubo–Greenwood sums, in r²SCAN without spin, by our plane-wave PAW DFT code.", "known_error": "It isn't converged in the mesh or the broadening, and halving or doubling that flipped its sign in about a third of 270 alloys. In three papers' nine glasses, eight of them based on Ca or Ga, its sign was right, and its root-mean-square error was 4 µV/K, against 6 for guessing zero. It didn't follow their changes with composition.", "at_300_k_microvolt_per_k": 0.5, "its_standard_error_over_the_cells": 0.6, "at_other_broadenings_microvolt_per_k": {"0.05 eV": 2.1, "0.2 eV": 0.7}}, "density_of_states": {"method": "Our sums over the same levels, in r²SCAN without spin, by our plane-wave PAW DFT code, each broadened by exp(−x²/s²) with s = 0.15 eV, and counting both spins.", "known_error": "It wasn't checked against measurements. A measured Sommerfeld coefficient is larger than the bare one, by the electrons' coupling to vibrations and spins.", "at_the_fermi_level_per_ev_and_atom": 0.99, "bare_sommerfeld_coefficient_mj_per_k2_and_mole_of_atoms": 2.3, "by_depth_below_the_fermi_level_per_ev_and_atom": {"0.5 eV": 1.27, "1 eV": 1.24, "1.5 eV": 1.01, "2 eV": 0.79, "2.5 eV": 0.56, "3 eV": 0.42, "3.5 eV": 0.33, "4 eV": 0.26, "4.5 eV": 0.17, "5 eV": 0.14, "5.5 eV": 0.17, "6 eV": 0.13, "6.5 eV": 0.14, "7 eV": 0.12, "7.5 eV": 0.1, "8 eV": 0.08}}, "thermodynamics": {"method": "Our harmonic sums over the modes of cells 2 and 4, in r²SCAN without spin, by our plane-wave PAW DFT code, at constant volume and with no part for electrons or spins.", "known_error": "They weren't checked against measurements. They leave out anharmonicity, expansion, the glass transition and the configurational entropy.", "heat_capacity_j_per_g_k": {"100 K": 0.297, "150 K": 0.414, "200 K": 0.476, "250 K": 0.51, "300 K": 0.531, "400 K": 0.553, "500 K": 0.564, "600 K": 0.57}, "vibrational_entropy_at_300_k_j_per_k_and_mole_of_atoms": 28.3, "zero_point_energy_mev_per_atom": 39.4}, "notes_on_the_results": {"remarks": ["3 of the 6 melts showed Bragg peaks at first, and ended amorphous only when cooled again, faster.", "1 of the 6 melts ended with crystallites or stacked layers, and is left out.", "Cell 1 was ordered, wholly or in part, once it was relaxed, and is left out.", "Cell 3 was ordered, wholly or in part, once it was relaxed, and is left out."]}, "run_times": ["r²SCAN ground state and Kubo–Greenwood sums in our DFT code, 5 runs (97 to 103 atoms): 174 to 247 s each on 16 vCPUs (AMD EPYC).", "r²SCAN relaxation, perturbation theory and Allen–Feldman sums in our DFT code, 2 runs (97 to 103 atoms): 568 to 679 s each on 16 vCPUs (AMD EPYC)."]}